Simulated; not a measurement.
{"formula": "AgHg2BSe4", "space_group": "I-4", "property": "Seebeck coefficient against doping and temperature", "of": {"carriers": "holes"}, "method": {"name": "Boltzmann equation at a constant relaxation time, on HSE06's bands with spin–orbit coupling, as our own script fitted them to its levels and r²SCAN's", "program": "The DFT code and BoltzTraP2 26.3.1", "known_error": "In our tests on five undoped semimetals at 300 K, it had the wrong sign in two, and missed the measured coefficients by 8 to 79 μV/K, while it gave another, Fe₂VAl, a false gap of about 1 eV. In later tests with the DFT code on ScAs and WSi₂, whose bands overlap by over 1 eV, it had the right signs, and missed their small coefficients by up to 7 μV/K. In our tests on 16 doped crystals with gaps under 1 eV in r²SCAN, it missed 66 measured coefficients by 20 μV/K in the median, and nine in ten by under 70."}, "notes": ["BoltzTraP2 interpolated the bands from 156 k-points that symmetry leaves distinct, and misses further points near the edges by about 2 meV.", "The undoped values hang on the gap, and the coefficient above all on the assumption that electrons and holes have the same relaxation time. At 300 and 600 K they hold only for a perfect crystal, since a real one's defects can outnumber so few carriers. At 300 K the coefficient can be tens of μV/K off, since the sums count no state over 18 kT from the Fermi level.", "Each mass is that of one parabolic band with as many holes and the same conductivity or Seebeck coefficient. Those are of the holes alone, and count the undoped crystal's own among them.", "The values without an axis are for grains of all orientations side by side.", "While one sign of carrier conducts, the coefficient depends on how the relaxation time changes with energy, and not on its length. The second set of values has scattering in proportion to the density of states, which in doped crystals missed measurements by more, nearly always falling short, and sometimes had the wrong sign.", "Doping only moves the Fermi level in the static crystal's bands, which is crude at 10²¹ per cm³. Phonon drag and polarons are left out, and whether the crystal can be so doped or so heated isn't calculated.", "The remaining notes are on the crystal's structure and ground state.", "r²SCAN+rVV10 puts Cu's and Ag's filled d levels too high, so such a compound's gap is typically 0.6 to 1.1 eV too narrow, and can close.", "With spin–orbit coupling a gap in r²SCAN+rVV10 is usually too narrow, so it needn't be nearer the real one than the gap without."], "caution": "Some of these results are doubtful; see the notes after them.", "values": {"net_doping_per_cm3": [1e+18, 1e+19, 1e+20, 1e+21], "seebeck_coefficient_microvolt_per_K": {"300 K": [378, 218, 123, 81], "600 K": [589, 405, 248, 132], "900 K": [40, 491, 325, 164]}, "seebeck_coefficient_with_scattering_by_density_of_states_microvolt_per_K": {"300 K": [235, 68, 28, 19], "600 K": [312, 207, 72, 30], "900 K": [-377, 13, 135, 51]}, "seebeck_coefficient_by_axis_microvolt_per_K": {"a": {"300 K": [359, 202, 127, 84], "600 K": [588, 406, 256, 135], "900 K": [16, 493, 330, 165]}, "c": {"300 K": [432, 256, 118, 72], "600 K": [592, 403, 232, 124], "900 K": [104, 486, 314, 163]}}, "conductivity_over_relaxation_time_1e18_per_ohm_m_s": {"300 K": [0.059, 0.49, 3.5, 31], "600 K": [0.037, 0.36, 3.3, 28], "900 K": [0.08, 0.3, 2.9, 25]}, "conductivity_over_relaxation_time_by_axis_1e18_per_ohm_m_s": {"a": {"300 K": [0.066, 0.51, 3.3, 34], "600 K": [0.038, 0.37, 3.3, 31], "900 K": [0.087, 0.31, 3.0, 27]}, "c": {"300 K": [0.046, 0.44, 3.9, 26], "600 K": [0.036, 0.35, 3.2, 24], "900 K": [0.066, 0.28, 2.6, 21]}}, "undoped_seebeck_coefficient_microvolt_per_K": {"300 K": -718, "600 K": -406, "900 K": -269}, "undoped_seebeck_coefficient_with_scattering_by_density_of_states_microvolt_per_K": {"300 K": -972, "600 K": -503, "900 K": -321}, "undoped_seebeck_coefficient_by_axis_microvolt_per_K": {"a": {"300 K": -719, "600 K": -421, "900 K": -280}, "c": {"300 K": -714, "600 K": -362, "900 K": -240}}, "undoped_conductivity_over_relaxation_time_1e18_per_ohm_m_s": {"300 K": 7e-06, "600 K": 0.0083, "900 K": 0.13}, "undoped_conductivity_over_relaxation_time_by_axis_1e18_per_ohm_m_s": {"a": {"300 K": 7.9e-06, "600 K": 0.0093, "900 K": 0.14}, "c": {"300 K": 5.2e-06, "600 K": 0.0063, "900 K": 0.095}}, "undoped_carriers_of_each_sign_per_cm3": {"300 K": 18000000000000.0, "600 K": 2.6e+16, "900 K": 4.6e+17}, "fermi_level_below_the_valence_band_top_eV": {"300 K": [-0.04, 0.03, 0.12, 0.28], "600 K": [-0.18, -0.06, 0.07, 0.26], "900 K": [-0.35, -0.19, 0.0, 0.22]}, "conductivity_mass_in_electron_masses": {"300 K": [0.47, 0.57, 0.8, 0.91], "600 K": [0.76, 0.77, 0.86, 0.99], "900 K": [0.94, 0.95, 0.98, 1.1]}, "seebeck_mass_in_electron_masses": {"300 K": [0.41, 0.52, 1.0, 2.8], "600 K": [1.1, 1.2, 1.5, 2.5], "900 K": [1.8, 1.8, 1.9, 2.3]}, "highest_power_factor_over_relaxation_time_1e10_W_per_m_K2_s": {"300 K": 20, "600 K": 49, "900 K": 67}, "doping_at_that_power_factor_per_cm3": {"300 K": 1e+21, "600 K": 1e+21, "900 K": 1e+21}, "seebeck_coefficient_at_that_power_factor_microvolt_per_K": {"300 K": 81, "600 K": 132, "900 K": 164}, "with_a_coefficient_of_at_least_100_microvolt_per_K": {"highest_power_factor_over_relaxation_time_1e10_W_per_m_K2_s": {"300 K": 14}, "doping_at_that_power_factor_per_cm3": {"300 K": 4e+20}, "seebeck_coefficient_at_that_power_factor_microvolt_per_K": {"300 K": 100}}, "gap_of_these_bands_eV": 0.59}, "structure": {"cell": {"a": 5.777, "c": 11.376}, "sites": [["Ag", "2a", 0, 0, 0], ["Hg", "2b", 0, 0, 0.5], ["Hg", "2c", 0, 0.5, 0.25], ["B", "2d", 0, 0.5, 0.75], ["Se", "8g", 0.1994, 0.2916, 0.8583]], "relaxed_in": "r²SCAN+rVV10", "starting_structure": "a calculated one from the Alexandria database"}, "ground_state": {"method": "r²SCAN+rVV10", "program": "dft", "energy_above_hull_meV_per_atom": 49, "magnetic_order": "none"}, "notes_on_the_results": {"notes": ["The bands are r²SCAN's, corrected by a fit to HSE06's own levels at 37 k-points. Near the edges the fit misses a point that is left out of it by about 8 meV, on average.", "The bands have a gap of 0.59 eV, against a gap of 0.07 eV in r²SCAN with spin–orbit coupling. HSE06 was made self-consistent on a thin k-mesh, which can widen a narrow gap by about 0.05 eV.", "Within 0.3 eV of their top, the valence bands have maxima at Γ (one valley), at Γ (one valley, 0.12 eV lower), at the zone-boundary point k = (0.5, 0.5, 0.5) (2 valleys, in one spin–orbit branch, 0.21 eV lower), at the zone-boundary point k = (0.5, 0.5, 0) (2 valleys, in one spin–orbit branch, 0.22 eV lower) and further off at other points. Here k is in the reciprocal axes of the conventional cell. Valleys with a barrier of under 15 meV between them count as one. Where the coupling parts the spins, a valley that is named for a point may lie beside it.", "The undoped crystal's own electrons and holes change the coefficient by 10 μV/K or more up to 10¹⁹ per cm³ at 900 K, and the second set's often at heavier doping and lower temperature too. Those values hang on the gap, and on giving electrons and holes the same relaxation time.", "The highest power factor is sought among the dopings of 10¹⁷ to 10²¹ per cm³ that give the coefficient the carriers' own sign, and leave the Fermi level within 0.5 eV of the gap. At 300, 600 and 900 K it is still rising at one of those limits. At 300 K its coefficient is under 100 μV/K in size, so the carriers' own conduction of heat would leave a poor thermoelectric."]}, "run_times": {"this_property": ["r²SCAN single point, 2 runs (8 atoms): 8 s (4×4×4 k-mesh) and 18 s (200 k-points) on 4 vCPUs (AMD EPYC).", "r²SCAN single point with band energies, 3 runs (8 atoms, 128 k-points): from 11 s (bands at 3 k-points) to 29 s (bands at 97 k-points) on 4 vCPUs (AMD EPYC), summing to 53 s.", "r²SCAN+SOC single point with band energies, 8 runs (8 atoms, 5×5×5 k-mesh): from 9 s (bands at 3 k-points) to 46 s (bands at 113 k-points) on 16 vCPUs (AMD EPYC), summing to 2.1 min.", "Gaussian-process model of a hybrid's correction to the bands, 3 runs: 1 to 2 s each on 4 vCPUs (Intel Xeon), summing to 5 s.", "HSE06+SOC single point with band energies, 2 runs (8 atoms, 16 k-points, light settings): 2.4 min (bands at 18 k-points) and 2.7 min (bands at 14 k-points) on 16 vCPUs (AMD EPYC).", "BoltzTraP2, band interpolation and Boltzmann transport (8 atoms, 8 bands, 156 irreducible k-points): 17 s on 4 vCPUs (Intel Xeon).", "BoltzTraP2, band interpolation and search for valleys (8 atoms, 8 bands, 156 irreducible k-points): 15 s on 4 vCPUs (Intel Xeon).", "Together these used 2.0 vCPU-hours."]}}